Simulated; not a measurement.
{"formula": "TiO2", "space_group": "P4_2/mnm", "property": "a dopant's or impurity's charge states, levels and formation energy", "of": {"defect": "La on Ti's site"}, "series": ["Guests on Ti's site in TiO2 (P4_2/mnm)", "La on Ti's site in different crystals"], "results": {"r²SCAN": {"method": {"name": "r²SCAN supercell at one k-point, searched from several starting structures in PBEsol, corrected for its size, and set against HSE06's band edges, with the energies of the states that are stable or nearly so from a larger supercell of 192 atoms", "program": "VASP 6.6.1 for the supercells and the alignment of the band edges, and our DFT code for the host's permittivities, gap in HSE06 and competing phases, with our own scripts for the search, the relaxations and the size correction", "known_error": "As it's run here, 23 levels of single acceptors were 0.20 eV from measured ones on average, or 48% of their mean depth, and mostly too deep. It gave no value for 1 more, which may be the harder ones. The tests of the method as it's run here weren't blind: the calculation, and our rules for which values count, were refined after results on those cases had been seen, though nothing was fitted to them. With earlier builds and no larger supercell, a blind test missed our pass mark on 15 acceptors, whose depths were 0.20 eV from measured ones on average (75% of the mean depth), and mostly too large. Formation energies were checked only for 8 interstitial 3d metals in Si, and were 0.43 eV (16%) from measured ones on average, and mostly too low.", "formation_energies": "They are VASP's, all raised by 0.01 eV, which is our DFT code's difference from it on single points at a charge of −1, each with its own elements. That is because VASP's PAW files here are lighter. At a charge of +1 the shifted energy still lies about 0.12 eV above our DFT code's."}, "values": {"host_band_gap_in_HSE06_eV": 3.38, "stable_charges": [1, -1], "transition_levels": [{"charges": "+1/-1", "above_valence_band_eV": 0.79, "below_conduction_band_eV": 2.59}], "formation_energy_with_fermi_level_at_valence_band_top_eV": {"+1": 3.28, "-1": 4.85}, "formation_energy_with_fermi_level_in_mid_gap_eV": 3.17, "growth_for_these_energies": {"favours_the_defect": "most", "chemical_potentials_from_elements_at_0_K_eV": {"La": -8.51, "Ti": -7.76}, "in_equilibrium_with": ["O₂ gas at 1000 K and 1 bar", "solid La₂Ti₄O₁₁ (structure by analogy)"]}, "further_charges_may_be_stable": true}, "bader_charges": {"method": "Bader's partition of r²SCAN's density in our DFT code, on VASP's structures and spins, in units of e. They are usually much smaller than formal charges.", "by_the_cell's_charge": {"+1": {"guest": 2.18, "atom_that_it_replaces": 2.38, "nearest_neighbours": [{"element": "O", "count": 6, "mean_charge": -1.08, "in_the_perfect_crystal": -1.19}]}, "−1": {"guest": 2.14, "atom_that_it_replaces": 2.38, "nearest_neighbours": [{"element": "O", "count": 6, "mean_charge": -1.18, "in_the_perfect_crystal": -1.19}]}}}, "second_code": {"method": "Our DFT code repeated the stable states in r²SCAN as single points on VASP's structures and spins, with its own PAW files and its own energies of the elements. It then searched each for a lower electronic state, with the spin free and the atoms held. The structures, the band edges, any change in a larger supercell and any hydrogen-like estimate are taken from the first calculation, so those aren't checked.", "levels_above_valence_band": {"(+1/−1)": {"VASP_eV": 0.79, "dft_eV": 0.85, "difference_as_percent_of_the_gap": 1.8}}, "formation_energy_from_the_elements_in_mid_gap": {"VASP_eV": 2.41, "dft_eV": 2.42, "difference_as_percent": 0.3}, "search_by_charge": {"+1": "It found no state more than 0.05 eV lower.", "−1": "It found no state more than 0.05 eV lower."}}}, "HSE06": {"method": {"name": "HSE06 supercell at one k-point, with the atoms relaxed from where r²SCAN left them after a search in PBEsol, and corrected for its size, with r²SCAN's changes of energy in a larger supercell of 192 atoms", "program": "Our DFT code, after the semilocal runs in VASP 6.6.1, with our own scripts for the search, the relaxations and the size correction", "known_error": "As it's run here, 22 levels of single acceptors were 0.12 eV from measured ones on average, or 29% of their mean depth. It gave no value for 2 more, which may be the harder ones. The tests of the method as it's run here weren't blind: the calculation, and our rules for which values count, were refined after results on those cases had been seen, though nothing was fitted to them."}, "values": {"host_band_gap_eV": 3.42, "stable_charges": [1, -1], "transition_levels": [{"charges": "+1/-1", "above_valence_band_eV": 0.99, "below_conduction_band_eV": 2.43}], "further_charges_may_be_stable": true}}, "DD-RSH-CAM": {"method": {"name": "DD-RSH-CAM supercell at one k-point, with the atoms relaxed from where r²SCAN left them after a search in PBEsol, and corrected for its size, with r²SCAN's changes of energy in a larger supercell of 192 atoms", "program": "Our DFT code, after the semilocal runs in VASP 6.6.1, with our own scripts for the search, the relaxations and the size correction", "known_error": "As it's run here, 20 levels of single acceptors were 0.53 eV from measured ones on average, or 122% of their mean depth, and mostly too deep. We count that as a miss. It gave no value for 4 more, which may be the harder ones. The tests of the method as it's run here weren't blind: the calculation, and our rules for which values count, were refined after results on those cases had been seen, though nothing was fitted to them."}, "values": {"host_band_gap_eV": 4.12, "stable_charges": [1, -1], "transition_levels": [{"charges": "+1/-1", "above_valence_band_eV": 1.3, "below_conduction_band_eV": 2.82}], "further_charges_may_be_stable": true}}}, "formation_energy_from_the_elements_in_mid_gap": {"about": "The guest comes from its element at 0 K, and any atom that it replaces returns to its own, so no compound limits their chemical potentials. The Fermi level is in the middle of HSE06's gap, and each method has its own lowest charge there. The elements have r²SCAN's structures and magnetic orders in each method, but for weak moments and moves worth under 0.05 eV, and any change that r²SCAN found in a larger supercell is added in each. Unless it's noted otherwise, the r²SCAN and rev-vdW-DF2 values are VASP's, shifted by our DFT code's difference from it on single points in r²SCAN. The HSE06 value comes from the same code and supercells as its levels, with no dispersion forces. The rev-vdW-DF2 value comes from single points in VASP on r²SCAN's structures and spins, at each charge within 0.5 eV of the lowest in r²SCAN. HSE06's and rev-vdW-DF2's formation energies haven't been checked against measurements. HSE06's value rests on elemental La and Ti, and a hybrid is poorly suited to a metal with partly filled d bands.", "r²SCAN": {"program": "VASP, shifted towards our DFT code", "charge": -1, "energy_eV": 2.42}, "HSE06": {"program": "our DFT code", "charge": -1, "energy_eV": 2.35, "by_charge_with_fermi_level_at_valence_band_top_eV": {"+1": 2.08, "−1": 4.06}}, "rev-vdW-DF2": {"program": "VASP, shifted towards our DFT code", "charge": -1, "energy_eV": 2.19}, "agreement": {"on_the_sign": "they agree", "spread_eV": 0.23, "spread_as_percent_of_the_mean_size": 10}}, "explaining_quantities": {"about": "These are for the first supercell, and the charges that came out stable, except those whose energy is only an estimate. Each functional relaxes from the last one's structure, and stops once it's predicted to gain under 8 meV more (16 in r²SCAN, after its first step), so distances may be a few hundredths of an Å off its own minimum, or still the last one's. One k-point can split bonds that should be equal, by as much as 6% for a soft centre in a narrow gap, and so a splitting of that size doesn't show a real distortion. A guest's move off its site may be false too. Orbitals are Kohn–Sham ones at the supercell's one k-point, which misses the band edges, and count from that functional's own valence-band top with no correction for the cell's charge, so they aren't transition levels. The nearest atoms needn't all be bonded.", "host_band_edges_on_r²SCAN's_structure_with_the_mean_potentials_aligned": {"r²SCAN": {"valence_band_top_eV": 0.0, "conduction_band_bottom_eV": 2.19}, "HSE06": {"valence_band_top_eV": -0.63, "conduction_band_bottom_eV": 2.75}}, "r²SCAN": {"moments_and_shares": "within VASP's atomic spheres", "nearest_atoms_of_the_replaced_atom_Å": {"O": [1.95, 1.95, 1.95, 1.95, 1.98, 1.98]}, "by_charge": {"+1": {"nearest_atoms_Å": {"O": [2.21, 2.27, 2.28, 2.4, 2.4, 2.5]}, "guest_off_its_site_Å": 0.58, "largest_move_of_a_host_atom_Å": 1.01, "the_cell's_moment_μB": 0, "highest_filled_orbital": {"eV": -0.2, "percent_on_the_guest": 0}, "lowest_empty_orbital": {"eV": 2.45, "percent_on_the_guest": 0}}, "-1": {"nearest_atoms_Å": {"O": [2.22, 2.26, 2.27, 2.41, 2.41]}, "guest_off_its_site_Å": 0.39, "largest_move_of_a_host_atom_Å": 0.52, "the_cell's_moment_μB": 0, "highest_filled_orbital": {"eV": -0.18, "percent_on_the_guest": 0}, "lowest_empty_orbital": {"eV": 2.4, "percent_on_the_guest": 0}}}}, "HSE06": {"moments_and_shares": "Hirshfeld's and Voronoi's, in our DFT code", "nearest_atoms_of_the_replaced_atom_Å": {"O": [1.94, 1.94, 1.94, 1.94, 1.99, 1.99]}, "by_charge": {"+1": {"nearest_atoms_Å": {"O": [2.27, 2.28, 2.38, 2.4, 2.52]}, "guest_off_its_site_Å": 0.58, "largest_move_of_a_host_atom_Å": 1.0, "the_cell's_moment_μB": 0, "highest_filled_orbital": {"eV": -0.24, "percent_on_the_guest": 0}, "lowest_empty_orbital": {"eV": 3.66, "percent_on_the_guest": 0}}, "-1": {"nearest_atoms_Å": {"O": [2.22, 2.26, 2.27, 2.39, 2.4]}, "guest_off_its_site_Å": 0.35, "largest_move_of_a_host_atom_Å": 0.5, "the_cell's_moment_μB": 0, "highest_filled_orbital": {"eV": -0.21, "percent_on_the_guest": 0}, "lowest_empty_orbital": {"eV": 3.59, "percent_on_the_guest": 0}}}}, "DD-RSH-CAM": {"moments_and_shares": "Hirshfeld's and Voronoi's, in our DFT code", "nearest_atoms_of_the_replaced_atom_Å": {"O": [1.94, 1.94, 1.94, 1.94, 1.99, 1.99]}, "by_charge": {"+1": {"nearest_atoms_Å": {"O": [2.22, 2.27, 2.28, 2.39, 2.4, 2.51]}, "guest_off_its_site_Å": 0.55, "largest_move_of_a_host_atom_Å": 0.99, "the_cell's_moment_μB": 0, "highest_filled_orbital": {"eV": -0.23, "percent_on_the_guest": 0}, "lowest_empty_orbital": {"eV": 4.35, "percent_on_the_guest": 0}}, "-1": {"nearest_atoms_Å": {"O": [2.27, 2.28, 2.39, 2.39]}, "guest_off_its_site_Å": 0.31, "largest_move_of_a_host_atom_Å": 0.49, "the_cell's_moment_μB": 0, "highest_filled_orbital": {"eV": -0.21, "percent_on_the_guest": 0}, "lowest_empty_orbital": {"eV": 4.28, "percent_on_the_guest": 0}}}}}, "structure": {"host": {"relaxed_in": "r²SCAN", "relaxed_by": "our DFT code", "cell": {"a": 4.596, "c": 2.953}, "sites": [["Ti", "2a", 0, 0, 0], ["O", "4f", 0.3046, 0.3046, 0]], "starting_structure": "a measured one from the Crystallography Open Database"}, "defect_in_r²SCAN": {"supercell_vectors_Å": [[9.193, 0.0, -2.953], [0.0, 4.596, -8.859], [4.596, 9.193, 0.0]], "the_16_nearest_atoms_from_the_guest_by_charge_Å": {"+1": [["O", -0.62, 0.62, -2.03], ["O", -1.12, -1.96, -0.17], ["O", 2.02, 1.03, -0.15], ["O", 1.3, -1.3, 1.54], ["O", -0.5, 1.26, 1.98], ["O", 1.28, -1.29, -1.72], ["O", -2.65, 0.82, -0.17], ["O", -1.02, 2.66, -0.17], ["Ti", 0.52, -0.43, 3.07], ["Ti", 0.4, -0.43, -3.14], ["Ti", -2.3, 1.93, 1.3], ["Ti", -2.02, 1.94, -1.77], ["O", -1.02, -1.69, 2.74], ["O", 1.87, 0.98, 2.81], ["Ti", 2.77, 1.9, 1.35], ["Ti", -1.97, -2.78, 1.24]], "-1": [["O", 0.78, -0.73, 1.95], ["O", 0.79, -0.73, -1.95], ["O", -1.93, -1.18, 0.0], ["O", 1.27, 1.88, 0.01], ["O", -1.19, 1.22, 1.7], ["O", -1.18, 1.22, -1.7], ["O", 1.07, -2.73, 0.0], ["O", 2.8, -1.0, 0.01], ["Ti", -0.26, 0.3, 3.08], ["Ti", -0.28, 0.29, -3.08], ["Ti", 2.12, -2.05, -1.52], ["Ti", 2.13, -2.04, 1.54], ["O", -1.69, -1.11, -2.96], ["O", -1.71, -1.09, 2.95], ["O", 1.17, 1.71, -2.94], ["O", 1.16, 1.73, 2.97]]}}}, "notes": {"on all the methods": ["Charges from +1 to −1 were calculated, in a supercell of 78 atoms whose images lie 9.7 Å apart. There, at one mean-value k-point, away from Γ, VASP relaxed 32 defect structures with PBEsol, and then, with r²SCAN, the best at each charge that the defect held. A relaxation stops, often at its first step in the second functional, once it is predicted to gain under 4 meV more in the first or 8 meV in the second (16 after its first step), and that gain is counted. One that runs out of steps may have up to 50 meV left. The size correction (after Kumagai and Oba) uses a static permittivity of over 200. Of the structures in PBEsol, 16 began from random distortions, at charges of +1 and −1, and nine of these came to no usable end. Where PBEsol left other forms near the best there, the lowest few were relaxed in r²SCAN too. That stage, with its finds carried to nearby charges, lowered the first supercell's own state by 1.28 eV at +1.", "The search didn't go past a charge of +1, at which two O are bonded to each other. Such a state can often take a further hole, so a higher charge may be stable.", "This La has no valence electron left to give once the defect's charge is −1, so at +1 the further holes are on the host's atoms.", "Only the nearest neighbours are listed, so longer bonds may be left out.", "Every value leaves out spin–orbit coupling, which in r²SCAN hardly changes the host's gap.", "The host was relaxed with its symmetry kept. On a coarser k-mesh that both codes took, VASP's gap with the supercell's PAW files differs from our DFT code's in HSE06 by −0.077 eV (−2.3%), and in DD-RSH-CAM by −0.083 eV (−2.1%). The conduction-band bottom is set by our DFT code's gap, so depths below it from VASP's cells would change by as much against VASP's own.", "DD-RSH-CAM's share of exact exchange comes from the electronic permittivity in r²SCAN, and wasn't made self-consistent. Fitted to the screening in the random-phase approximation on r²SCAN's bands, its inverse range is 1.44 Å⁻¹.", "The search can still miss a lower structure. In 91 settled defects of a random sample, twelve further random starting structures at each charge that they held lowered the least energy at some Fermi level by over 0.1 eV in 11, in r²SCAN's first supercell. The median of those falls was 0.4 eV (17% of the gap), and the largest 1.9 eV. Counting unstable charges too, 27 of 424 states fell by over 0.1 eV. This record's values include no such further random structures.", "To scale any error here, 0.1 eV is 3% of this crystal's gap in HSE06. The tests and other runs of ours that the methods' notes cite mostly used earlier builds of the programs."], "on r²SCAN": ["Aligned by the mean electrostatic potential, HSE06's valence-band top lies 0.63 eV below r²SCAN's, and its conduction-band bottom 0.56 eV above r²SCAN's, whose gap is 2.19 eV with the supercell's settings. Unless it is said below, a deep level stays put while those edges move, so its depth changes by that edge's shift.", "With r²SCAN, VASP also relaxed the states that are stable or nearly so in a larger supercell, of 192 atoms whose images lie 13.0 Å apart, and corrected them likewise. That changed their energies by −0.03 eV at +1 and +0.01 eV at −1. The results include those changes, while the structures are the first cell's. Any other charge takes the change of the nearest one that was repeated. Counting from the valence-band top, the first cell alone gave (+1/−1) at 0.77 eV.", "The level (+1/−1) takes more than one electron at once (negative U), and there the charge 0 lies 0.58 eV higher with its hole self-trapped (and its self-interaction taken out).", "At a charge of −1, it has 6 O at 2.22 to 2.41 Å, where Ti had 6 O at 1.95 to 1.98 Å, and lies 0.4 Å off the site. At a charge of +1, it has 6 O at 2.21 to 2.50 Å, where Ti had 6 O at 1.95 to 1.98 Å, and lies 0.6 Å off the site, and one O atom has moved 1.0 Å away from the defect's site, and two O have formed a bond of 1.46 Å.", "Where La has a partly filled d or f shell, its levels are less sure, since r²SCAN misplaces such a shell.", "These further numbers aren't settled. The distortion that traps the hole costs 0.97 eV, so that its light would peak at 2.20 eV.", "With the Fermi level at the valence-band top, the formation energy is 4.65 eV at a charge of 0. By these runs that charge is never stable.", "O₂ is taken as no richer than at 1000 K and 1 bar, and all else is at 0 K.", "The supercell's shape and volume were held, and the strain around this La reaches its images, so the formation energies may be too high or too low.", "In such a compound of Ti, HSE06's gap may be too wide as well as too narrow, and the levels' depths err with it. The edges' error also passes into the formation energies of charged states, and of those with a shallow or localised carrier.", "The chemical potentials rest on energies at 0 K in r²SCAN, by our DFT code, of the elements, the host and any competing phases, each relaxed within its symmetry and searched for lower magnetic states in small cells. Those phases were picked from lists of known and predicted crystals by earlier calculations and learned potentials' estimates, so one may have been missed. Unmeasured cells that seem to be only the host with a little of the guest weren't counted.", "The potentials depend on a compound of which our lists have no measured structure. If it isn't really so stable, the defect would usually cost less."], "on HSE06": ["Our DFT code then relaxed the perfect cell and three of the defect's structures in HSE06, on the same lattice. The perfect cell's atoms moved by up to 0.02 Å, which gained 0.06 eV, and the defect's structures were given the same moves beforehand. The valence-band top and the gap of 3.42 eV are HSE06's by our DFT code for the crystal's own cell, whose atoms were relaxed likewise, but on a k-mesh and with its symmetry kept. That widened the gap by 0.04 eV.", "At each structure's end our DFT code searched for a lower electronic state, with the net spin free. The atoms were held in that search, so it can miss a state that is lower only once they have moved. For the states that count it found none more than 0.03 eV lower.", "With r²SCAN, VASP also relaxed the states that are stable or nearly so in a larger supercell, of 192 atoms whose images lie 13.0 Å apart, and corrected them likewise. That changed their energies by −0.03 eV at +1 and +0.01 eV at −1. HSE06 wasn't run in that cell, and its energies at those charges are given the same changes. Any other charge takes the change of the nearest one that was repeated.", "As the Fermi level rises through the gap, the defect's charge goes from +1 to −1. (+1/−1) lies 0.99 eV above the valence-band top and 2.43 eV below the conduction-band bottom. It takes more than one electron at once (negative U), and there the charge 0 lies 0.52 eV higher.", "Counting from the valence-band top, the study from r²SCAN's energies, in HSE06's gap of 3.38 eV on r²SCAN's structure, has (+1/−1) at 0.79 eV.", "At a charge of −1, it has 6 O at 2.22 to 2.40 Å, where Ti had 6 O at 1.94 to 1.99 Å, and lies 0.3 Å off the site.", "The defect's own relaxation in HSE06 gained 0.13 eV at +1, 0.13 eV at 0 and 0.05 eV at −1.", "Where La has a partly filled d or f shell, its levels are less sure, since its starting structures and spins come from semilocal functionals, and a hybrid too can misplace such a shell.", "In such a compound of Ti, HSE06's gap may be too wide as well as too narrow, and the levels' depths err with it."], "on DD-RSH-CAM": ["Our DFT code then relaxed the perfect cell and three of the defect's structures in DD-RSH-CAM, on the same lattice. The perfect cell's atoms moved by up to 0.02 Å, which gained 0.12 eV, and the defect's structures were given the same moves beforehand. The valence-band top and the gap of 4.12 eV are DD-RSH-CAM's by our DFT code for the crystal's own cell, whose atoms were relaxed likewise, but on a k-mesh and with its symmetry kept. That widened the gap by 0.07 eV. DD-RSH-CAM's share of exact exchange falls from 100% at short range to 14% at long range, which is the inverse of the crystal's electronic permittivity, and is half way between at 0.3 Å. Where a band edge is made of d levels whose shell isn't full, DD-RSH-CAM's gap can be far too wide: by 1 to 3 eV in the monoxides from MnO to NiO (Liu et al., 2020, J. Phys.: Condens. Matter 32, 015502). In our tests it is 0.7 eV too wide in TiO₂, whose shell is empty, and in LiCoO₂, whose cobalt has no moment, it is 6.5 eV where HSE06 gives 4.2.", "At each structure's end our DFT code searched for a lower electronic state, with the net spin free. The atoms were held in that search, so it can miss a state that is lower only once they have moved. For the states that count it found none more than 0.03 eV lower.", "With r²SCAN, VASP also relaxed the states that are stable or nearly so in a larger supercell, of 192 atoms whose images lie 13.0 Å apart, and corrected them likewise. That changed their energies by −0.03 eV at +1 and +0.01 eV at −1. DD-RSH-CAM wasn't run in that cell, and its energies at those charges are given the same changes. Any other charge takes the change of the nearest one that was repeated.", "As the Fermi level rises through the gap, the defect's charge goes from +1 to −1. (+1/−1) lies 1.30 eV above the valence-band top and 2.82 eV below the conduction-band bottom. It takes more than one electron at once (negative U), and there the charge 0 lies 0.33 eV higher.", "Counting from the valence-band top, the study from r²SCAN's energies, in HSE06's gap of 3.4 eV, has (+1/−1) at 0.79 eV. That puts (+1/−1) 2.59 eV below HSE06's conduction-band bottom.", "At a charge of +1, it has 6 O at 2.22 to 2.51 Å, where Ti had 6 O at 1.94 to 2.00 Å, and lies 0.5 Å off the site, and one O atom has moved 1.0 Å away from the defect's site, and two O have formed a bond of 1.42 Å.", "The defect's own relaxation in DD-RSH-CAM gained 0.17 eV at +1, 0.21 eV at 0 and 0.07 eV at −1.", "The following capture's numbers are only for information, and aren't settled, since one of its two states isn't counted as stable. At a charge of 0 the defect can capture an electron from the conduction-band bottom, which frees 3.15 eV. The atoms then move, by 3.1 amu^½ Å in mass-weighted distance, and give 1.44 eV to phonons, so the emission peaks at 1.71 eV. Of that relaxation, 0.22 eV is the correction for the cell's size, mostly for the ions' polarisation beyond it. The motion and its forces are only those within the cell. By the forces that set off that motion, the phonons' mean energy is 62 meV, and so the Huang–Rhys factor is 23. That makes the band 0.70 eV wide at half its height in the cold, and 0.77 eV at 300 K. The two states' parabolas cross 0.51 eV up, which is the classical barrier to capture without light. Any error in DD-RSH-CAM's gap passes into these energies. This capture is at the level (0/−1), 0.97 eV above the valence-band top and 3.15 eV below the conduction-band bottom. That isn't among the levels above, since the state at a charge of 0 misses being stable by 0.33 eV where it comes nearest.", "Where La has a partly filled d or f shell, its levels are less sure, since its starting structures and spins come from semilocal functionals, and a hybrid too can misplace such a shell."]}, "run_times": ["HSE06 single point, with a search for lower states, in our DFT code (78 atoms): 280 s on 8 vCPUs (AMD EPYC).", "HSE06 relaxation, with a search for lower states, in our DFT code (78 atoms): 139 s on 8 vCPUs (AMD EPYC).", "HSE06 band edges of the host in our DFT code (6 atoms): 11 s on 16 vCPUs (AMD EPYC).", "HSE06 relaxation of the host's own cell in our DFT code (6 atoms): 34 s on 8 vCPUs (Intel Xeon).", "HSE06 band edges of the host in our DFT code (6 atoms): 11 s on 8 vCPUs (AMD EPYC).", "HSE06 relaxation, with a search for lower states, in our DFT code, 3 runs (78 atoms): 21 to 29 s each on one H200.", "DD-RSH-CAM single point, with a search for lower states, in our DFT code (78 atoms): 417 s on 8 vCPUs (AMD EPYC).", "DD-RSH-CAM relaxation, with a search for lower states, in our DFT code, 2 runs (78 atoms): 310 to 1,026 s each on 8 vCPUs (AMD EPYC, Intel Xeon).", "DD-RSH-CAM band edges of the host in our DFT code (6 atoms): 13 s on 16 vCPUs (AMD EPYC).", "DD-RSH-CAM relaxation of the host's own cell in our DFT code (6 atoms): 21 s on 8 vCPUs (AMD EPYC).", "DD-RSH-CAM band edges of the host in our DFT code (6 atoms): 43 s on 8 vCPUs (Intel Xeon).", "DD-RSH-CAM relaxation, with a search for lower states, in our DFT code, 3 runs (78 atoms): 31 to 43 s each on one H200.", "DD-RSH-CAM single point, with a search for lower states, in our DFT code (78 atoms): 12 s on one H200.", "HSE06 single point of a reference in our DFT code, 2 runs (2 to 4 atoms): 37 to 67 s each on 8 vCPUs (AMD EPYC).", "r²SCAN single point, with a search for lower states, in our DFT code, 3 runs (78 atoms): 48 to 79 s each on 8 vCPUs (AMD EPYC, Intel Xeon).", "r²SCAN single point of a reference in our DFT code, 2 runs (2 to 4 atoms): 5 to 6 s each on 8 vCPUs (AMD EPYC)."]}